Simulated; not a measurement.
{"formula": "C13H8AuN3S2", "space_group": "C2", "property": "relaxed structure and formation energy", "method": {"name": "r²SCAN+rVV10", "program": "dft", "known_error": "On molecular and organic crystals with hydrogen in our tests, none with a Hubbard U, it put 14 formation energies 0.1 eV per atom below their measured enthalpies, and made volumes 5% too small, on average. Its competing phases and elements may have used any of our builds. Put on one zero, their energies agreed within 0.13 meV per atom in nine of ten, but about one magnetic run in fifty ended in another state."}, "notes": ["The values with spin–orbit coupling rest on a further run, with no atom moved. All the others leave it out.", "The hull is built from a list of measured and predicted phases of these elements, in the same method. Most of those were relaxed by a learned potential and then loosely by DFT, which in a few left the potential's cell as it was.", "In our tests the cohesive energies of 22 transition metals missed by 0.4 eV per atom on average, and a compound carries its elements' errors in proportion.", "The formation energy leaves out zero-point energy, which matters with so much hydrogen.", "The cohesive energy is relative to free atoms, and not to free molecules.", "An organic compound can lie far above the hull and still keep, since its bonds change only over high barriers.", "The groups are judged by their atoms' distances, and leave out bonds to metals.", "A label such as C1 counts that element's sites, in the structure's order.", "The formation energy is relative to fcc Au, graphite, N₂ molecules, H₂ molecules and orthorhombic S₈.", "Our list of phases has no other structure of this formula, so none was compared.", "In a crystal of molecules, the gap in r²SCAN+rVV10 was typically 35 to 45% narrower than by G₀W₀ in our tests."], "structure": {"cell": {"a": 25.429, "b": 5.791, "c": 9.162, "beta": 108.36}, "sites": [["Au", "4c", 0.1277, -0.0055, 0.1692], ["C", "4c", 0.0486, 0.1774, 0.6937], ["C", "4c", 0.0625, 0.1666, 0.8521], ["C", "4c", 0.0607, 0.4454, 0.2178], ["C", "4c", 0.0695, 1.0107, 0.6178], ["C", "4c", 0.1031, 0.8366, 0.7011], ["C", "4c", 0.1164, 0.8342, 0.8606], ["C", "4c", 0.1532, 0.6716, 0.9644], ["C", "4c", 0.1697, 0.2357, 0.4935], ["C", "4c", 0.1678, 0.7184, 0.1232], ["C", "4c", 0.1747, 0.4767, 0.9136], ["C", "4c", 0.2044, 0.5742, 0.2278], ["C", "4c", 0.2106, 0.3313, 0.019], ["C", "4c", 0.2258, 0.3802, 0.1756], ["N", "4c", 0.0808, 0.2727, 0.1933], ["N", "4c", 0.0957, 1.0002, 0.9317], ["N", "4c", 0.1681, 0.4153, 0.5493], ["H", "4c", 0.0225, 0.3182, 0.6343], ["H", "4c", 0.0481, 0.2928, 0.9178], ["H", "4c", 0.0601, 1.0153, 0.494], ["H", "4c", 0.12, 0.7063, 0.6434], ["H", "4c", 0.1638, 0.44, 0.7916], ["H", "4c", 0.2163, 0.606, 0.3504], ["H", "4c", 0.2269, 0.1797, 0.9789], ["H", "4c", 0.2541, 0.2664, 0.2582], ["S", "4c", 0.0308, 0.6777, 0.2463], ["S", "4c", 0.1758, 0.971, 0.4301]], "relaxed_in": "r²SCAN+rVV10", "before_relaxation": {"source": "a measured one from the Crystallography Open Database", "space_group": "C2", "cell": {"a": 26.745, "b": 5.775, "c": 9.266, "beta": 107.95}, "sites": [["Au", "4c", 0.1282, 0, 0.174], ["C", "4c", 0.0484, 0.1639, 0.7058], ["C", "4c", 0.0634, 0.1589, 0.8606], ["C", "4c", 0.0639, 0.4432, 0.2206], ["C", "4c", 0.0683, 0.9909, 0.6313], ["C", "4c", 0.102, 0.8295, 0.7158], ["C", "4c", 0.1162, 0.8309, 0.8727], ["C", "4c", 0.1534, 0.6778, 0.9756], ["C", "4c", 0.167, 0.2277, 0.498], ["C", "4c", 0.168, 0.7272, 0.1299], ["C", "4c", 0.1739, 0.4849, 0.9211], ["C", "4c", 0.2037, 0.5878, 0.2311], ["C", "4c", 0.2106, 0.3468, 0.0283], ["C", "4c", 0.2247, 0.3976, 0.1787], ["N", "4c", 0.0843, 0.279, 0.1986], ["N", "4c", 0.0962, 0.9949, 0.9408], ["N", "4c", 0.1671, 0.4019, 0.5573], ["H", "4c", 0.0257, 0.2781, 0.6514], ["H", "4c", 0.0508, 0.2716, 0.9121], ["H", "4c", 0.0585, 0.9871, 0.5259], ["H", "4c", 0.1157, 0.7164, 0.6672], ["H", "4c", 0.1636, 0.4489, 0.8183], ["H", "4c", 0.2138, 0.6207, 0.3343], ["H", "4c", 0.2254, 0.2191, 0.9957], ["H", "4c", 0.2489, 0.3035, 0.2475], ["S", "4c", 0.0318, 0.6706, 0.2412], ["S", "4c", 0.1736, 0.9732, 0.4289]]}}, "values": {"formation_energy_eV_per_atom": 0.122, "energy_above_hull_meV_per_atom": 286, "cohesive_energy_eV_per_atom": 5.18, "band_gap_eV": 2.26, "gap_is_direct": false, "least_direct_gap_eV": 2.29, "density_g_per_cm3": 2.42, "volume_Å3_per_atom": 11.86, "magnetic_order": "none", "formation_energy_with_spin_orbit_eV_per_atom": 0.12, "band_gap_with_spin_orbit_eV": 2.29, "least_direct_gap_with_spin_orbit_eV": 2.31, "covalent_groups_of_non_metals_per_formula_unit": {"C11H8N": 1, "CNS": 2}, "dimensions_of_bonding": 0, "is_polar": true, "nearest_neighbours_Å": {"C–H": 1.08, "C–N": 1.17, "C–C": 1.38, "C–S": 1.61, "Au–C": 2.01}, "neighbours": {"Au": "1 C at 2.01 Å, 2 N at 2.06 and 2.07 Å and 1 S at 2.32 Å [AuCN₂S square, angles 81 to 94°]", "C1, C4, C5, C10, C11, C12 and C13": "1 H at 1.08 to 1.09 Å and 2 C at 1.38 to 1.40 Å (C–C–C 119 to 120°)", "C2": "1 H at 1.08 Å, 1 N at 1.34 Å and 1 C at 1.38 Å (N–C–C 121°)", "C3 and C8": "1 N at 1.17 to 1.18 Å and 1 S at 1.61 to 1.66 Å (N–C–S 175 to 178°)", "C6": "1 N at 1.36 Å and 2 C at 1.39 and 1.45 Å", "C7": "3 C (1 at 1.40, 1 at 1.41 and 1 at 1.45 Å)", "C9": "2 C at 1.39 and 1.41 Å (120° apart) and 1 Au at 2.01 Å", "N1": "1 C at 1.18 Å and 1 Au at 2.06 Å (C–N–Au 171°)", "N2": "2 C at 1.34 and 1.36 Å (122° apart) and 1 Au at 2.07 Å", "N3": "1 C at 1.17 Å", "H1, H2, H3, H4, H5, H6, H7 and H8": "1 C at 1.08 to 1.09 Å", "S1": "1 C at 1.61 Å", "S2": "1 C at 1.66 Å and 1 Au at 2.32 Å (C–S–Au 103°)"}, "lowest_mixture_of_other_formulas": [{"formula": "C", "share_of_atoms": 0.457}, {"formula": "(NH4)2S", "space_group": "Fm-3m", "share_of_atoms": 0.323, "formation_energy_eV_per_atom": -0.377, "structure_is_from": "OQMD"}, {"formula": "C3H6N6", "space_group": "P2_1/c", "share_of_atoms": 0.123, "formation_energy_eV_per_atom": -0.23}, {"formula": "AuS", "space_group": "C2/m", "share_of_atoms": 0.074, "formation_energy_eV_per_atom": -0.089, "structure_is_from": "our own calculations"}, {"formula": "(NH4)2S5", "space_group": "P2_1/c", "share_of_atoms": 0.023, "formation_energy_eV_per_atom": -0.3, "structure_is_from": "the Materials Project"}], "energy_above_that_mixture_meV_per_atom": 286}, "measured": ["Measured at an unlisted temperature: a = 26.745 Å, b = 5.775 Å, c = 9.266 Å and β = 107.95° (Fan et al., Dalton Transactions, 2003; COD 7013419). The relaxed volume is 6.0% smaller. In the measured cell, the relaxed fractional coordinates put every atom but H within 0.18 Å of its measured place, and every H within 0.36 Å. A measured place of H is often rough, above all where it was found with X-rays, which hardly see H and put it too near the atom that it is bonded to. One C atom's nearest N in the measured crystal lies at 1.14 Å, and in the relaxed one those two lie 1.18 Å apart. Either the calculation or the measurement may be at fault, since published coordinates are often much less sure than the cell."], "notes_on_the_results": {"notes": ["DFT reaches this structure both by itself and after a learned potential has taken the relaxation's first steps. No distortion of lower symmetry was looked for, except any that an order of spins or orbitals brings, so the crystal may be unstable against one.", "Its volume ends 6% smaller than in the measured structure from which it began. The calculation leaves out thermal and zero-point expansion.", "The strongest bonds, judged by their lengths, form separate AuC₁₃N₃H₈S₂ groups, and the shortest contact between those is N–H at 2.26 Å. Between atoms other than H it is C–C at 3.27 Å.", "No moments survive from a start with parallel spins.", "The band gap is indirect, from the zone-boundary point k = (0.5, 0.5, 0) to the zone-boundary point k = (1, 0, 0). The least direct gap lies at the zone-boundary point k = (0.5, 0.5, −0.5). Here k is in the reciprocal axes of the conventional cell."]}, "run_times": {"relaxation_and_ground_state": ["The learned potential PET-MAD, first guess at the structure, which DFT may not use (54 atoms): 46 s on 4 vCPUs (AMD EPYC).", "r²SCAN+rVV10 single point, 3 runs (54 atoms, 15 k-points): from 9 s to 31 s (spin-polarised) on 16 vCPUs, summing to 52 s.", "r²SCAN+rVV10 relaxation, 4 runs (54 atoms): from 10 s (15 k-points, 2 steps) to 58 s (15 k-points, 11 steps) on 16 vCPUs, summing to 2.1 min.", "r²SCAN+rVV10 single point with band energies, 3 runs (54 atoms, 15 k-points): from 22 s (bands at 47 k-points) to 53 s (bands at 33 k-points) on 16 vCPUs, summing to 1.9 min.", "r²SCAN+rVV10+SOC single point with band energies (54 atoms, 15 k-points, bands at 11 k-points): 33 s on 16 vCPUs (AMD EPYC).", "Together these used 90 vCPU-minutes."]}}